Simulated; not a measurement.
{"formula": "Tl2CrNpO8", "space_group": "Cmmm", "property": "band gap", "method": {"name": "HSE06, without phonons or spin–orbit coupling", "program": "dft", "known_error": "We have no test on such magnets, and in our tests on four magnetic dioxides of actinides HSE06 missed the measured gap by 0.3 eV on average."}, "notes": ["Whether the gap is direct is judged in the zone of the magnetic cell, which is twice as large as the crystal's primitive cell and folds its bands.", "HSE06 can hold up moments and open a false gap in a compound that is really a metal, as many with one d electron or a mixed valence are.", "Spin–orbit coupling, which is left out, splits a partly filled f shell, and may change this gap markedly.", "The remaining notes are on the crystal's structure and ground state.", "A partly filled 5f shell has several states in r²SCAN, and a calculation can end in one that is up to 0.1 eV per atom above the lowest, with another gap and another ranking of the magnetic orders.", "The ground state's moments on neptunium are the spins alone, without the orbital moments that spin–orbit coupling brings. The real moments on neptunium, and their order, may be quite different, or they may vanish.", "r²SCAN puts the filled 5f levels of neptunium too high and the empty ones too low, so the real gap may be much wider than r²SCAN's, as it was by 1.5 to 2 eV in our tests of three dioxides.", "r²SCAN can choose the wrong magnetic order, or give one to a crystal that really has none."], "structure": {"cell": {"a": 6.875, "b": 7.106, "c": 6.47}, "sites": [["Tl", "4k", 0, 0, 0.2373], ["Cr", "2b", 0.5, 0, 0], ["Np", "2c", 0.5, 0, 0.5], ["O", "4g", 0.2316, 0, 0], ["O", "4h", 0.2049, 0, 0.5], ["O", "8n", 0, 0.3242, 0.2399]], "relaxed_in": "r²SCAN", "starting_structure": "a calculated one from the Alexandria database"}, "values": {"band_gap_eV": 2.2, "gap_type": "indirect", "least_direct_gap_eV": 2.29, "band_gap_with_spin_orbit_eV": null}, "ground_state": {"method": "r²SCAN", "program": "dft", "energy_above_hull_meV_per_atom": 130, "band_gap_eV": 0.55, "band_gap_with_spin_orbit_eV": 0.54, "magnetic_order": "antiferromagnetic"}, "notes_on_the_results": {"notes": ["HSE06 with spin–orbit coupling isn't set up here for magnets. The change that the coupling makes in r²SCAN would leave a gap of 2.19 eV, but what it does to this partly filled shell there needn't hold in HSE06."]}, "run_times": {"this_property": ["HSE06 single point with band energies, 2 runs (24 atoms, 30 k-points, bands at 6 k-points, spin-polarised): 10 to 11 min each on 16 vCPUs (Intel Xeon).", "PBEsol+U single point, 2 runs (24 atoms, 12 k-points, spin-polarised): 26 to 45 s each on 4 vCPUs (Intel Xeon).", "PBEsol+U search for the lowest filling of the orbitals (24 atoms, 12 k-points, spin-polarised, light settings): 4.3 min on 4 vCPUs (Intel Xeon).", "Together these used 6.0 vCPU-hours."]}}